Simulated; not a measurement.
{"formula": "Hg2NiPoO6", "space_group": "R-3", "property": "plasma frequency and Fermi velocity", "method": {"name": "r²SCAN+U (U = 2.4 eV on Ni)", "program": "The DFT code and BoltzTraP2 26.3.1", "known_error": "In our tests on 28 metals, its plasma frequencies missed the measured ones by 13% in the median and were mostly too high, most of all in the magnets Fe and FeSn, at 1.7 and 2.6 times the measured."}, "notes": ["These figures depend on the U, and this method can leave a real Mott insulator metallic.", "These are the figures of the magnetic order that is given, and can change much with that order.", "The remaining notes are on the crystal's structure and ground state.", "Nearly all the compounds of Po from which the hull is built are copies of like elements' compounds, so a missing competing phase is likelier than usual.", "r²SCAN+U can choose the wrong magnetic order, or give one to a crystal that really has none."], "caution": "Some of these results are doubtful; see the notes after them.", "values": {"plasma_frequency_eV": null, "rms_fermi_velocity_1e5_m_per_s": null, "resistivity_times_mean_free_path_1e-16_ohm_m2": null}, "structure": {"cell": {"a": 5.591, "c": 13.941}, "sites": [["Hg", "6c", 0, 0, 0.2506], ["Ni", "3a", 0, 0, 0], ["Po", "3b", 0, 0, 0.5], ["O", "18f", 0.0019, 0.3967, 0.2508]], "relaxed_in": "r²SCAN+U (U = 2.4 eV on Ni)", "starting_structure": "a guess, made by putting other elements into another crystal's structure, with its cell estimated from like compounds, by learned potentials and a fit to DFT's volumes"}, "ground_state": {"method": "r²SCAN+U", "program": "dft", "energy_above_hull_meV_per_atom": 75, "magnetic_order": "antiferromagnetic"}, "notes_on_the_results": {"notes": ["The sums over the Fermi surface are at 300 K, without spin–orbit coupling, averaged over magnetic domains. The plasma frequency is Drude's, unscreened. All electrons are taken to have one mean free path λ, which isn't calculated. Correlations that make electrons heavier are left out. The figures below failed a check, so they are only a guide, and aren't given as values.", "The plasma frequency is 0.50 eV in the ab plane and 0.47 along c, with a root mean square of 0.49. The root-mean-square velocity is 2.37 × 10⁵ m/s. On their own k-mesh, these sums have 0.021 states per eV and atom at the Fermi level.", "The resistivity times λ is 634 × 10⁻¹⁶ Ω m² in the ab plane and 716 along c, with a harmonic mean of 659.", "These figures aren't quite converged: between the two densest k-meshes that were used, the lowest, the middle and the highest plasma frequency differ by 0.02, 0.02 and 0.02 eV, and their root mean square by 5%.", "These figures fail our check of the slopes at some points, where the interpolated ones are about 12% too shallow.", "The remaining notes are on the crystal's structure and ground state.", "In its magnetic order, a distortion shifts atoms by up to 0.01 Å, which is averaged out in the structure that is given.", "The crystal comes out as a metal with its U, which suits insulators: a U favours moments, and an order of charges or orbitals that would open a gap can be missed."]}, "run_times": {"this_property": ["r²SCAN+U single point with band energies, 34 runs (20 atoms, 392 k-points, spin-polarised): from 3.2 min (bands at 453 k-points) to 13 min (bands at 499 k-points) on 16 vCPUs, summing to 3.8 h.", "BoltzTraP2, band interpolation and Boltzmann transport, 3 runs (20 atoms, 12 bands): from 3 s (141 irreducible k-points) to 8 s (1,122 irreducible k-points) on 4 vCPUs (AMD EPYC), summing to 16 s.", "BoltzTraP2, band interpolation and Boltzmann transport, 2 runs (20 atoms, 12 bands): 22 s (3,170 irreducible k-points) and 2.2 min (8,978 irreducible k-points) on 32 vCPUs (AMD EPYC).", "Together these used 63 vCPU-hours."]}}